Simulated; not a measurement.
{"formula": "Ba2Ca2Bi3", "space_group": "C2/m", "property": "Bader charges", "method": {"name": "r²SCAN+rVV10, with Bader's analysis of the density", "program": "our DFT code", "known_error": "In our tests on over 100 crystals, our DFT code's and VASP's mean charges of an element differed by 0.01 e in the median, and by about 0.3 e at most, in perchlorates, where our DFT code's match a calculation with all the electrons."}, "notes": ["Sites are numbered by element in the order of the structure's list, and are given only where an element's atoms differ by 0.05 e or more.", "A Bader charge is not an oxidation state: in a salt it's usually smaller, and in an alloy it also counts how the atoms share the space.", "Our own script averages the atoms' charges, and gives any maximum of the density on a bond between two like atoms of a non-metal or metalloid to those atoms.", "The values leave out spin–orbit coupling.", "The remaining notes are on the crystal's structure and ground state.", "The ground state's two gaps alone don't show whether spin–orbit coupling has inverted the bands.", "Without spin–orbit coupling, the gap in r²SCAN+rVV10 of a compound of Pb, Bi or Po can be far wider than the real one, as it is in PbTe and Bi₂Te₃.", "With spin–orbit coupling a gap in r²SCAN+rVV10 is usually too narrow, unless the bands are inverted, so it needn't be nearer the real one than the gap without."], "values": {"mean_charges_e": {"Ba": 1.29, "Ca": 1.36, "Bi": -1.77}, "charges_of_unlike_sites_e": {"Ba1": 1.32, "Ba2": 1.26, "Bi1": -2.01, "Bi2": -1.96, "Bi3": -1.33}, "mean_basin_volumes_Å3": {"Ba": 31.8, "Ca": 17.3, "Bi": 61.0}}, "structure": {"cell": {"a": 18.502, "b": 5.262, "c": 14.513, "beta": 127.23}, "sites": [["Ba", "4i", 0.1109, 0, 0.4626], ["Ba", "4i", 0.2302, 0, 0.8236], ["Ca", "4i", 0.0917, 0, 0.1641], ["Ca", "4i", 0.4439, 0, 0.1743], ["Bi", "4i", 0.1312, 0, 0.9784], ["Bi", "4i", 0.3464, 0, 0.6847], ["Bi", "4i", 0.4141, 0, 0.3756]], "relaxed_in": "r²SCAN+rVV10", "starting_structure": "a calculated one from the Alexandria database"}, "ground_state": {"method": "r²SCAN+rVV10", "program": "our DFT code", "energy_above_hull_meV_per_atom": 45, "magnetic_order": "none"}, "run_times": {"this_property": ["Our DFT code, r²SCAN+rVV10 single point with Bader charges (14 atoms, 81 k-points): 19 s on 16 vCPUs (AMD EPYC)."]}}